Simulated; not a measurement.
{"formula": "MgHg2CdSe4", "space_group": "I-42m", "property": "surface energy and band edges", "of": {"face": "(0 0 1)", "termination": "half a plane of Hg, with 2 Se at 1.56 Å beneath it as cut"}, "method": {"name": "r²SCAN+rVV10 on a slab, with HSE06 for the band edges that are marked so", "program": "dft", "known_error": "In our tests on ten faces, ionisation energies were on average 0.4 eV off in HSE06 and 0.8 in r²SCAN, and up to 1.1 and 1.7 too low (MgO), and seven faces' affinities 0.3 and 0.4 eV off on average, and up to 0.9 and 1.2; the surface energy is untested."}, "notes": ["The cut leaves half of one plane on each side, and a face that ends in a whole plane can have very different values.", "The cut breaks 10.8 Hg–Se (2.66 Å) bonds per nm², for the two new faces together.", "The slab is bare and stoichiometric. A learned potential (PET-OMat) chose its cut and starting positions, from which r²SCAN+rVV10 relaxed it, with its middle held. A reconstruction may have been missed.", "The values leave out spin–orbit coupling.", "The remaining notes are on the crystal's structure and ground state.", "Without spin–orbit coupling, a narrow gap in r²SCAN+rVV10 of a compound of Sb, Te, Hg or Tl can be too wide as well as too narrow."], "caution": "Some of these results are doubtful; see the notes after them.", "structure": {"cell": {"a": 6.097, "c": 12.075}, "sites": [["Mg", "2a", 0, 0, 0], ["Hg", "4d", 0, 0.5, 0.25], ["Cd", "2b", 0, 0, 0.5], ["Se", "8i", 0.2445, 0.2445, 0.1208]], "relaxed_in": "r²SCAN+rVV10", "starting_structure": "a calculated one from the Alexandria database", "slab": {"atoms": 32, "thickness_A": 24.1, "surface_cell": {"a": 6.1, "b": 6.1, "gamma": 90.0}}}, "values": {"surface_energy_J_per_m2": 0.28, "ionisation_energy_eV": 5.78, "electron_affinity_eV": 5.14, "ionisation_energy_hse06_eV": 6.04, "electron_affinity_hse06_eV": 4.91, "gap_at_face_eV": 0.64, "tensile_surface_stress_averaged_over_directions_N_per_m": 0.2, "outer_atoms_move_out_from_slab_middle_A": {"Hg": -1.33}}, "ground_state": {"method": "r²SCAN+rVV10", "program": "dft", "energy_above_hull_meV_per_atom": 28, "magnetic_order": "none"}, "notes_on_the_results": {"notes": ["Relaxing moves Hg atoms by up to 1.3 Å, so the values are of a face that has rearranged, and may no longer end as it was cut."]}, "run_times": {"this_property": ["The learned potential PET-OMat, first guess at the structure, which DFT may not use (8 atoms): 10 s on 4 vCPUs (Intel Xeon).", "The learned potential PET-OMat, screening and relaxations of candidate slabs, 3 runs (at most 128 atoms): from 28 s (1 face) to 2.5 min (13 faces) on 16 vCPUs, summing to 3.7 min.", "r²SCAN+rVV10 relaxation in a fixed cell (24 atoms, 16 k-points, cell with vacuum, 7 steps): 76 s on 4 vCPUs (AMD EPYC 9R45).", "r²SCAN+rVV10 relaxation in a fixed cell, 4 runs (cell with vacuum): from 27 s (24 atoms, 9 k-points, 4 steps) to 3.1 min (64 atoms, 8 k-points, 6 steps) on 16 vCPUs, summing to 5.0 min.", "r²SCAN+rVV10 relaxation in a fixed cell (40 atoms, 8 k-points, cell with vacuum, 6 steps): 6 s on one H100 GPU.", "r²SCAN+rVV10 single point, 9 runs: from 12 s (8 atoms, 128 k-points) to 3.2 min (40 atoms, 10 k-points, cell with vacuum) on 4 vCPUs, summing to 11 min.", "r²SCAN+rVV10 single point, 4 runs (cell with vacuum): from 20 s (40 atoms, 3 k-points) to 89 s (64 atoms, 10 k-points) on 16 vCPUs (AMD EPYC), summing to 3.0 min.", "r²SCAN+rVV10 single point with band energies, 3 runs (cell with vacuum): from 27 s (32 atoms, 25 k-points, bands at 16 k-points) to 3.5 min (64 atoms, 10 k-points, bands at 14 k-points) on 16 vCPUs (AMD EPYC), summing to 5.3 min.", "r²SCAN+rVV10 single point with band energies (8 atoms, 75 k-points, bands at 1 k-point): 11 s on 4 vCPUs (AMD EPYC).", "HSE06 single point (8 atoms, 75 k-points): 12 s on 16 vCPUs (AMD EPYC).", "HSE06 single point, 2 runs (24 atoms, 9 k-points, cell with vacuum): 9.7 to 17 min each on 16 vCPUs (AMD EPYC).", "HSE06 single point (40 atoms, 3 k-points, cell with vacuum): 13 min on 32 vCPUs (AMD EPYC).", "Together these used 20 vCPU-hours and 6 s of an H100.", "These runs were for 3 cuts of its faces together."]}}